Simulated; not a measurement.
{"property": "formation energy and charge levels of a defect in a 2D semiconductor or insulator", "host": "monolayer MoS₂ (2H)", "formula": "MoS2", "defect": "the atoms of O₂ on a site of S", "symbol": "O₂_S", "series": ["Groups on a site of S, in monolayer MoS₂, with what is put in changing", "Monolayers with O₂ on the site of an anion, with the host changing", "O₂_S in monolayer MoS₂, with the biaxial strain changing"], "method": "Plane-wave PAW DFT in our DFT code, on a free-standing monolayer that repeats only in its plane, with no symmetry and no vibrations. r²SCAN+rVV10 made 92 rough relaxations in a cell of 48 sites at one k-point, from different sites, remade bonds, random moves and net spins, and from the lowest neutral shapes among 120 relaxations in the learned potential PET-MAD and in another. r²SCAN+rVV10 relaxed the lowest few at each charge in the main cell of 108 sites at Γ, and HSE06, which has no dispersion here, relaxed the lowest few of those, and each charge's shape at the next. r²SCAN+rVV10 also tried HSE06's lowest. rev-vdW-DF2 relaxed only r²SCAN+rVV10's lowest, or failing that HSE06's. Each of these three functionals has its own lattice, which is held. Forces were brought under 0.025 eV/Å. The charges from −2 to +2 were tried. The screened hybrid is a single point on HSE06's structure. It is r²SCAN with a share of exact exchange that follows the sheet's calculated screening, from 6% at short range to 100% at long range. Spin–orbit coupling is only in the values that name it, which are single points with any moment along the normal. Each listed charge's lowest state in the main cell was tested by our DFT code's search for lower electronic states. A charged cell is corrected to a lone defect by our own form of the dielectric-slab correction (after Komsa and others, Phys. Rev. X 4, 031044), with r²SCAN+rVV10's static polarisabilities and the far atoms' potentials.", "lab_check_and_known_error": "This kind missed its lab check for levels, sites and ionisation energies, and passed it for the type of doping. The levels were measured by tunnelling in Mo and W dichalcogenides on substrates, while these sheets are free, and are themselves uncertain by 0.1 to 0.35 eV. With spin–orbit shifts added, HSE06's one-electron levels missed 21 measured depths by 0.30 eV on average (14% of the gap, against a mark of 10%), mostly by being shallower, and ordered 87% of clearly different pairs rightly. Its charge transition levels missed 12 by 0.29 eV (15%), the screened hybrid's by 0.27 (14%), and both ordered only 55% rightly. HSE06 had the measured type of doping in 24 of 26 cases, and the site, shape or spin in 10 of 14, some of them measured on thicker crystals, and two hosts' ionisation energies missed by 3% on average. Before doubtful measurements were set aside those were 25 of 29, 10 of 15 and, for three hosts, 6%. No formation energy was checked against a measurement. In r²SCAN+rVV10, and mostly in Mo and W dichalcogenides, a cell about twice as large moved formation energies and levels by 0.02 eV on average (under 1% of the mean energy or gap), though a shallow carrier's can move by 0.2. In that functional VASP repeated 49 formation energies to 0.02 eV on average (0.7% of their mean size), and 99 levels to under 0.01 eV (0.3% of the gap). In 59 cases from across this kind, a search with three times the starts found an HSE06 state that was over 0.1 eV lower (4% of a typical gap) at 10 of 195 charges, by up to 0.85 eV, though at none in a Mo or W dichalcogenide.", "definitions": "A defect counts as named while its guests stay near their sites and no other atom leaves its own by most of a bond. Other defects of the same atoms, such as swaps, weren't searched in full. Charge transition levels are thermodynamic, between the lowest shapes and spins found at each charge, and include the weakly screened energy of charging a sheet in vacuum. Of the band gaps, only the screened hybrid's and G₀W₀'s have that energy too, so a level just beyond another method's edge (a negative depth) can be inside a free sheet's gap. The screened hybrid's depths can be a few tenths of an eV too large, as its gap is mostly wider than G₀W₀'s and lacks spin–orbit coupling. A substrate or a dielectric would narrow the gap, and make donors and acceptors shallower. A carrier spreads over the cell if its mean weight on the outer half of the atoms is over 60% of that on all. A charge that is only such a carrier isn't counted, and a method that doesn't hold a charge has no value for its levels. A defect that is positive at mid-gap acts as a donor, and one that is negative as an acceptor, while a neutral one may still be a deep trap. There two charges are given where a level lies within 0.1 eV, and a neutral defect's spread carrier counts as given up. The screening length is 2π times the in-plane polarisability. One-electron levels are Kohn–Sham eigenvalues above that method's valence band, aligned by the far atoms with no charge correction. They're among the ten bands on either side of the last filled one, less those that spread over the cell. Without spin or spin–orbit coupling each holds two electrons. HSE06's solid reservoirs have r²SCAN+rVV10's cells, which are scaled to its own minimum unless they hold layers, chains or molecules. In a limit that is rich in one of the host's elements, the monolayer sets the other's, and no further compound is considered. A method in which the monolayer is unstable against its elements has no such limits. Heights count from the bent sheet, and nearest atoms are in Å from the defect's middle, with z along the normal. Moments are Hirshfeld's. A small v is a vacancy.", "notes": ["In r²SCAN+rVV10 the level to the charge +2 lies well inside the valence band, and isn't listed.", "In r²SCAN+rVV10 the level to the charge +1 lies well inside the valence band, and isn't listed.", "In r²SCAN+rVV10 the level to the charge -1 lies well inside the conduction band, and isn't listed.", "In r²SCAN+rVV10 the level to the charge -2 lies well inside the conduction band, and isn't listed."], "host_values": {"lattice_constants_Å": {"HSE06": [3.15], "r²SCAN+rVV10": [3.172], "rev-vdW-DF2": [3.17]}, "bonds_in_HSE06_Å": {"Mo–S": [2.39]}, "band_gap_eV": {"HSE06": 2.22, "screened hybrid": 2.75, "r²SCAN+rVV10": 1.77, "rev-vdW-DF2": 1.73, "r²SCAN+rVV10 with spin–orbit coupling": 1.73, "G₀W₀ from r²SCAN, on HSE06's structure": 2.49}, "valence_band_from_the_vacuum_eV": {"HSE06": -6.38, "screened hybrid": -6.66, "r²SCAN+rVV10": -6.16, "rev-vdW-DF2": -6.16, "r²SCAN+rVV10 with spin–orbit coupling": -6.12}, "static_screening_length_in_r²SCAN+rVV10_Å": 42.2, "formation_energy_eV_per_formula_unit": {"HSE06": -2.92, "r²SCAN+rVV10": -2.78, "rev-vdW-DF2": -2.68}}, "formation_energy_when_neutral_eV": {"from O₂ gas and α-S": {"HSE06": -1.34, "r²SCAN+rVV10": -1.89, "rev-vdW-DF2": -1.92}, "on the two limits": "They are lower bounds, since a guest's own compounds with the host's elements may form first, which can raise them by several eV.", "Mo-rich, with O from O₂ gas": {"HSE06": -2.8, "r²SCAN+rVV10": -3.28, "rev-vdW-DF2": -3.25}, "S-rich, with O from O₂ gas": {"HSE06": -1.34, "r²SCAN+rVV10": -1.89, "rev-vdW-DF2": -1.92}}, "charge_with_the_Fermi_level_at_mid_gap": {"HSE06": "0", "screened hybrid": "0", "r²SCAN+rVV10": "0", "rev-vdW-DF2": "0"}, "charges_stable_within_the_gap": {"HSE06": [0], "screened hybrid": [0]}, "charge_transition_levels": [], "agreement_of_the_methods": "HSE06, r²SCAN+rVV10 and rev-vdW-DF2 agree on the sign of the formation energy from the elements, and span 0.58 eV, or 30% of the largest. HSE06, screened hybrid, r²SCAN+rVV10 and rev-vdW-DF2 agree on its charge at mid-gap.", "states": [{"charge": 0, "method": "HSE06", "net_spin_μB": 0, "structure": "One O lies 0.53 Å inwards from a site of S, with 3 Mo at 2.04 Å. One O lies 1.36 Å beyond the sheet's outer plane of atoms, in line with a site of S along the normal, with 1 S at 1.46 Å.", "Bader_charges_e": ["O -1.07", "O -1.25"], "one_electron_levels_in_the_gap_eV": {"HSE06": [], "r²SCAN+rVV10 with spin–orbit coupling": []}, "nearest_atoms": ["O -0.77 -1.33 0.95", "O 0.77 1.33 2.84", "S 0.78 1.35 1.38", "Mo -0.78 -3.07 -0.11", "Mo 0.74 -0.48 -0.13", "Mo -2.28 -0.45 -0.11", "S -0.79 -1.34 -1.77", "S 2.29 -1.31 1.49", "S -2.30 1.34 1.48", "S -3.84 -1.32 1.49", "S 0.76 -3.99 1.48", "S -2.31 -3.99 1.49", "S 3.93 1.40 1.52", "S -0.77 4.10 1.51", "Mo -0.80 2.31 -0.08", "Mo 2.40 2.32 -0.06", "S 2.37 4.12 1.52"]}], "lowest_neutral_shapes_of_the_search": [{"method": "r²SCAN+rVV10, roughly, in the small cell", "above_the_lowest_eV": 0.0, "net_spin_μB": 0, "structure": "One O lies 0.52 Å inwards from a site of S, with 3 Mo at 2.06 Å. One O lies 1.38 Å beyond the sheet's outer plane of atoms, in line with a site of S along the normal, with 1 S at 1.47 Å."}, {"method": "r²SCAN+rVV10, roughly, in the small cell", "above_the_lowest_eV": 0.98, "net_spin_μB": 0, "structure": "One O lies 0.52 Å inwards and 0.14 Å sideways from a site of S, with 3 Mo at 2.02 (×2) and 2.06 Å. One O lies 0.40 Å beyond the sheet's outer plane of atoms, with 1 S at 1.57 Å and 1 Mo at 2.10 Å. Of the host's atoms, these have drawn apart: Mo–S from 2.40 to 3.01 Å."}, {"method": "r²SCAN+rVV10, roughly, in the small cell", "above_the_lowest_eV": 1.3, "net_spin_μB": 0, "structure": "One O lies 0.45 Å beyond the sheet's outer plane of atoms, with 1 S at 1.56 Å and 1 Mo at 2.14 Å. One O lies 0.53 Å inwards from a site of S, with 3 Mo at 2.06 Å. Of the host's atoms, these have drawn apart: Mo–S from 2.40 to 3.03 Å."}, {"method": "r²SCAN+rVV10, roughly, in the small cell", "above_the_lowest_eV": 1.53, "net_spin_μB": 0, "structure": "One O lies 0.09 Å from the sheet's middle plane, in a hollow, with 3 Mo at 1.91 (×2) and 1.94 Å. One O lies 0.50 Å inwards and 0.21 Å sideways from a site of S, with 3 Mo at 1.97 and 2.19 (×2) Å."}], "run_times": ["r²SCAN+rVV10 single point in our DFT code (48 atoms): 16 s on 4 vCPUs (AMD EPYC).", "r²SCAN+rVV10 rough relaxations of the search, up to eight in turn, in our DFT code, 16 runs (49 atoms): 114 to 1,165 s each on 4 vCPUs (AMD EPYC, Intel Xeon).", "relaxations with a learned potential, and not DFT (49 atoms): 13 s on one shared H100.", "relaxations with the learned potential PET-MAD, and not DFT (49 atoms): 89 s on 16 vCPUs (Intel Xeon).", "r²SCAN+rVV10 single point in our DFT code, 3 runs (108 to 109 atoms): 28 to 34 s each on 16 vCPUs (AMD EPYC).", "r²SCAN+rVV10 relaxation in our DFT code, 14 runs (109 atoms): 59 to 335 s each on 16 vCPUs (AMD EPYC, Intel Xeon).", "HSE06 single point in our DFT code (108 atoms): 13 s on one H200.", "HSE06 relaxation in our DFT code (109 atoms): 12 s on one H200.", "HSE06 search for a lower electronic state in our DFT code (109 atoms): 55 s on one H200.", "r²SCAN+rVV10 search for a lower electronic state in our DFT code (109 atoms): 381 s on 16 vCPUs (AMD EPYC).", "screened hybrid single point in our DFT code (108 atoms): 24 s on one H200.", "screened hybrid single point with a search for a lower electronic state in our DFT code (109 atoms): 42 s on one H200.", "rev-vdW-DF2 single point in our DFT code (108 atoms): 30 s on 16 vCPUs (AMD EPYC).", "rev-vdW-DF2 relaxation with a search for a lower electronic state in our DFT code (109 atoms): 50 s on 16 vCPUs (AMD EPYC).", "r²SCAN+rVV10 spin–orbit single point in our DFT code (108 atoms): 11 s on one H200.", "r²SCAN+rVV10 spin–orbit single point with a search for a lower electronic state in our DFT code (109 atoms): 17 s on one H200."]}